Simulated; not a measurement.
{"formula": "NaC2O2", "space_group": "P2_1/c", "property": "relaxed structure and formation energy", "method": {"name": "r²SCAN", "program": "dft", "known_error": "On oxides and halides in our tests, it missed measured formation enthalpies by 0.07 eV per atom and volumes by 1% on average. Its competing phases and elements may have used any of our builds. Put on one zero, their energies agreed within 0.13 meV per atom in nine of ten, but about one magnetic run in fifty ended in another state."}, "notes": ["A learned potential took the relaxation's first steps, and DFT finished it. No distortion of lower symmetry was looked for, except any that an order of spins or orbitals brings, so the crystal may be unstable against one.", "The hull is built from a list of measured and predicted phases of these elements, in the same method. Most of those were relaxed by a learned potential and then loosely by DFT, which in a few left the potential's cell as it was.", "A label such as C1 counts that element's sites, in the structure's order.", "The formation energy is relative to bcc Na, graphite and O₂ molecules.", "Our list of phases has no other structure of this formula, so none was compared.", "The gap in r²SCAN is typically 20 to 30% too narrow, by our tests."], "values": {"formation_energy_eV_per_atom": -1.072, "energy_above_hull_meV_per_atom": 265, "cohesive_energy_eV_per_atom": 5.47, "band_gap_eV": 2.89, "gap_is_direct": true, "least_direct_gap_eV": 2.89, "density_g_per_cm3": 2.17, "volume_Å3_per_atom": 12.11, "magnetic_order": "none", "dimensions_of_bonding": 3, "is_polar": false, "nearest_neighbours_Å": {"C–O": 1.25, "Na–O": 2.32}, "neighbours": {"Na": "6 O at 2.32 to 2.72 Å [NaO₆ octahedron, uneven bonds, angles 74 to 105°]", "C1": "1 O at 1.25 Å and 2 C at 1.47 Å", "C2": "1 O at 1.25 Å and 2 C at 1.47 Å", "O1": "1 C at 1.25 Å and 3 Na (1 at 2.32, 1 at 2.40 and 1 at 2.50 Å)", "O2": "1 C at 1.25 Å and 3 Na (1 at 2.34, 1 at 2.41 and 1 at 2.72 Å)"}, "shortest_distances_of_other_pairs_Å": {"Na–C": 2.88, "Na–Na": 3.48}, "lowest_mixture_of_other_formulas": [{"formula": "Na2C2O5", "space_group": "P-1", "share_of_atoms": 0.45, "formation_energy_eV_per_atom": -1.72, "structure_is_from": "our own calculations"}, {"formula": "Na2CO3", "space_group": "C2/m", "share_of_atoms": 0.3, "formation_energy_eV_per_atom": -1.875, "structure_is_from": "the Materials Project"}, {"formula": "C", "share_of_atoms": 0.25}], "energy_above_that_mixture_meV_per_atom": 265}, "structure": {"cell": {"a": 3.476, "b": 6.79, "c": 10.266, "beta": 91.38}, "sites": [["Na", "4e", 0.2098, 0.0614, 0.3492], ["C", "4e", 0.3884, 0.6418, 0.4999], ["C", "4e", 0.4009, 0.0193, 0.9047], ["O", "4e", 0.2595, 0.6865, 0.0048], ["O", "4e", 0.2846, 0.0507, 0.79]], "relaxed_in": "r²SCAN", "before_relaxation": {"source": "a calculated one from the Materials Project", "space_group": "P2_1/c", "cell": {"a": 3.562, "b": 6.906, "c": 10.471, "beta": 92.14}, "sites": [["Na", "4e", 0.206, 0.0585, 0.3493], ["C", "4e", 0.3928, 0.6406, 0.5006], ["C", "4e", 0.4022, 0.0168, 0.9055], ["O", "4e", 0.2692, 0.688, 0.0058], ["O", "4e", 0.2874, 0.0447, 0.7911]]}}, "notes_on_the_results": {"notes": ["Through its 6 O, Na shares edges with 4 Na, and corners with 4 Na (Na–O–Na 112 to 121°). That count leaves out C.", "The relaxed crystal is itself among the listed phases, one from the Materials Project, and the Materials Project or the COD lists a sample in its space group.", "No moments survive from a start with parallel spins.", "The band gap is direct, at Γ."]}, "run_times": {"relaxation_and_ground_state": ["r²SCAN single point (20 atoms, 40 k-points, spin-polarised): 15 s on 4 vCPUs (AMD EPYC).", "r²SCAN single point (20 atoms, 168 k-points): 8 s on 16 vCPUs (AMD EPYC).", "r²SCAN relaxation (20 atoms, 40 k-points, 5 steps): 8 s on 16 vCPUs (AMD EPYC).", "r²SCAN single point with band energies (20 atoms, 40 k-points, bands at 103 k-points): 9 s on 16 vCPUs (AMD EPYC).", "r²SCAN single point with band energies (20 atoms, 40 k-points, bands at 5 k-points): 9 s on 4 vCPUs (AMD EPYC).", "Together these used 8.3 vCPU-minutes."]}}